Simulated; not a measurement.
{"formula": "MgMnTeO6", "space_group": "P312", "property": "magnetic ground state among collinear orders", "method": {"name": "r²SCAN+U (U = 1.7 eV on Mn)", "program": "dft", "known_error": "On oxides and halides with a U in our tests, it told rightly whether a magnet has a net moment or is an antiferromagnet in 158 of 184, missed measured ordered moments by 0.3 μB on average, and gave an order to 10 of 11 that really have none. Its competing phases and elements may have used one too. Put on one zero, their energies agreed within 0.13 meV per atom in nine of ten, but about one magnetic run in fifty ended in another state."}, "notes": ["The moments are spins alone, and a site's is that within a sphere whose radius is about 0.4 of its atom's shortest bond.", "The values with spin–orbit coupling rest on a further run, with no atom moved and the spins started along c. All the others leave it out.", "In our tests on oxides, the gap in r²SCAN with a U missed measured ones by 0.5 eV on average, and was about as often too wide as too narrow."], "caution": "Some of these results are doubtful; see the notes after them.", "structure": {"cell": {"a": 4.97, "c": 4.535}, "sites": [["Mg", "1a", 0, 0, 0], ["Mn", "1d", "1/3", "2/3", 0.5], ["Te", "1f", "2/3", "1/3", 0.5], ["O", "6l", 0.0035, 0.3578, 0.7298]], "relaxed_in": "r²SCAN+U (U = 1.7 eV on Mn)", "starting_structure": "a calculated one, made by putting other elements into a structure from the Materials Project or the Crystallography Open Database and relaxing it with the learned potential PET-OMat"}, "values": {"magnetic_order": "antiferromagnetic", "kind_of_order_is_decided_in_this_method": true, "net_moment_μB_per_formula_unit": 0.0, "site_moments_μB": {"Mn": [2.59, -2.59]}, "with_spin_orbit": {"sizes_of_spin_moments_μB": {"Mn": 2.59}}, "without_it_on_the_same_k_points": {"sizes_of_spin_moments_μB": {"Mn": 2.59}}, "list_of_orders": [{"order": "spins opposed in half of the Mn–Mn pairs at 4.53 Å and 2/3 at 4.97 Å", "energy_meV_per_magnetic_atom": -3.2}, {"order": "the ground state's order (spins opposed in all of the Mn–Mn pairs at 4.53 Å and 2/3 at 4.97 Å)", "energy_meV_per_magnetic_atom": -3.2}, {"order": "spins opposed in none of the Mn–Mn pairs at 4.53 Å and 2/3 at 4.97 Å", "energy_meV_per_magnetic_atom": -2.9}, {"order": "spins opposed in all of the Mn–Mn pairs at 4.53 Å and none at 4.97 Å", "energy_meV_per_magnetic_atom": -0.2}, {"order": "parallel spins", "energy_meV_per_magnetic_atom": 0}]}, "ground_state": {"method": "r²SCAN+U", "program": "dft", "energy_above_hull_meV_per_atom": 0}, "notes_on_the_results": {"notes": ["By their coarse meshes of k-points, the list's energies can be several meV off.", "Spins are opposed in all of the Mn–Mn pairs at 4.53 Å and in 2/3 at 4.97 Å. The spins form alternating (101) layers, 3.1 Å apart.", "This is the lowest state found from seven collinear starts. The list's distances and energies, per Mn, are from rougher runs with fewer k-points, on the structure relaxed from parallel spins. With the full k-points, and relaxed only where that promised a gain, this state lies 3.2 meV per Mn below parallel spins. Relaxing this order promised next to no gain, so its structure is the one to which the parallel start relaxed. The list leaves out the state without moments, which lies at +3077."]}}